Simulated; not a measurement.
{"formula": "Bi5Os2O12", "space_group": "C2/m", "property": "electric field gradients and quadrupole couplings", "method": {"name": "r²SCAN", "program": "dft", "known_error": "These runs use the DFT code's usual PAW data, as the ground state did."}, "notes": ["Spin–orbit coupling is left out, which can move the gradients at and beside Bi and Os. In our tests it moved some heavy elements' by next to nothing, and Bi's in Bi₂Se₃ by over half.", "We haven't compared a gradient at Os with measurement, so the known error doesn't cover it.", "The gradients are those of the magnetic state, whose order, uneven filling of the orbitals or slight distortion can give a site a gradient or an asymmetry that the structure's symmetry forbids. Where it makes a site's atoms differ, the largest is given. An NQR line leaves out the hyperfine field of that order, which would split it.", "The gradient at Os depends on how its open d shell is filled, which spin–orbit coupling, left out here, can change. In our tests on four salts of Fe with nearly degenerate d orbitals, the splittings were mostly 1.6 to 3 times too large.", "The remaining notes are on the crystal's structure and ground state.", "The ground state's band edges weren't searched for again with spin–orbit coupling, so its gap with that may be too wide. The ground state's two gaps alone don't show whether spin–orbit coupling has inverted the bands.", "The magnetic orders were compared without spin–orbit coupling, which is strong on Os, and can change which is lowest.", "r²SCAN can choose the wrong magnetic order, or give one to a crystal that really has none."], "caution": "Some of these results are doubtful; see the notes after them.", "values": {"sites": {"Bi1": {"Vzz_1e21_V_per_m2": 30.1, "asymmetry": 0.97, "Vzz_axis": "along c (towards a neighbouring O)", "isotope": "209Bi", "quadrupole_coupling_size_MHz": 307, "highest_NQR_line_MHz": 47.0}, "Bi2": {"Vzz_1e21_V_per_m2": -4.96, "asymmetry": 0.96, "Vzz_axis": "at 43° to its shortest bond (to O)", "isotope": "209Bi", "quadrupole_coupling_size_MHz": 50.6, "highest_NQR_line_MHz": 7.77}, "Bi3": {"Vzz_1e21_V_per_m2": -20.6, "asymmetry": 0.11, "Vzz_axis": "at 47° to its shortest bond (to O)", "isotope": "209Bi", "quadrupole_coupling_size_MHz": 211, "highest_NQR_line_MHz": 35.1}, "Os": {"Vzz_1e21_V_per_m2": 29.9, "asymmetry": 0.92, "isotope": "189Os", "quadrupole_coupling_size_MHz": 621, "highest_NQR_line_MHz": 352}, "O1": {"Vzz_1e21_V_per_m2": -12.8, "asymmetry": 0.1, "isotope": "17O", "quadrupole_coupling_size_MHz": 7.95, "highest_NQR_line_MHz": 2.38}, "O2": {"Vzz_1e21_V_per_m2": 5.76, "asymmetry": 0.63, "isotope": "17O", "quadrupole_coupling_size_MHz": 3.56, "highest_NQR_line_MHz": 1.0}, "O3": {"Vzz_1e21_V_per_m2": -4.11, "asymmetry": 0.51, "isotope": "17O", "quadrupole_coupling_size_MHz": 2.55, "highest_NQR_line_MHz": 0.73}, "O4": {"Vzz_1e21_V_per_m2": -5.32, "asymmetry": 0.95, "isotope": "17O", "quadrupole_coupling_size_MHz": 3.29, "highest_NQR_line_MHz": 0.879}}}, "structure": {"cell": {"a": 13.167, "b": 5.716, "c": 7.9, "beta": 110.24}, "sites": [["Bi", "2a", 0, 0, 0], ["Bi", "4i", 0.3017, 0, 0.1543], ["Bi", "4i", 0.3063, 0, 0.6803], ["Os", "4h", 0, 0.2202, 0.5], ["O", "4i", 0.0097, 0, 0.3106], ["O", "4i", 0.4981, 0, 0.657], ["O", "8j", 0.1532, 0.2484, 0.0921], ["O", "8j", 0.1595, 0.2427, 0.6117]], "relaxed_in": "r²SCAN", "starting_structure": "a calculated one from the Alexandria database"}, "ground_state": {"method": "r²SCAN", "program": "dft", "energy_above_hull_meV_per_atom": 50, "magnetic_order": "antiferromagnetic"}, "notes_on_the_results": {"notes": ["The gradients are for atoms at rest. Vzz is the tensor's principal value of largest size. A coupling is the size of eQVzz/h, for the isotope's tabulated quadrupole moment Q (Stone, IAEA, INDC(NDS)-0833, 2021, and for Bi arXiv:2503.19488). A site's number counts its element's sites in the structure's order.", "By Löwdin's projections in the DFT code, Bi1's p orbital along the axis of Vzz holds 0.47 electrons, and the two across it 0.54 each on average; Bi2's p orbital along the axis of Vzz holds 0.57 electrons, and the two across it 0.53 each on average; Bi3's p orbital along the axis of Vzz holds 0.61 electrons, and the two across it 0.52 each on average. These counts move charge from anions to cations, so they compare only between sites with like neighbours, and to about 0.03 electron. In our tests an imbalance of under 0.2 electron followed the gradient poorly.", "Where the asymmetry is near 1, Vzz's sign and axis say little.", "The remaining notes are on the crystal's structure and ground state.", "Without a U, the gap in r²SCAN of a compound with moments on an open d shell can be several times too narrow."]}, "run_times": {"this_property": ["r²SCAN single point with electric field gradients (38 atoms, 90 k-points, spin-polarised): 2.9 min on 16 vCPUs (Intel Xeon).", "r²SCAN single point (38 atoms, 90 k-points, spin-polarised): 2.9 min on 16 vCPUs (Intel Xeon).", "Together these used 93 vCPU-minutes."]}}